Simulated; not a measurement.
{"formula": "RbK2Tl2Cl5", "space_group": "Immm", "property": "Bader charges", "method": {"name": "r²SCAN+rVV10, with Bader's analysis of the density", "program": "our DFT code", "known_error": "In our tests on over 100 crystals, our DFT code's and VASP's mean charges of an element differed by 0.01 e in the median, and by about 0.3 e at most, in perchlorates, where our DFT code's match a calculation with all the electrons."}, "notes": ["A Bader charge is not an oxidation state: in a salt it's usually smaller, and in an alloy it also counts how the atoms share the space.", "Our own script averages the atoms' charges, and gives any maximum of the density on a bond between two like atoms of a non-metal or metalloid to those atoms.", "The values leave out spin–orbit coupling.", "The remaining notes are on the crystal's structure and ground state.", "Without spin–orbit coupling, the gap in r²SCAN+rVV10 of a halide of Tl or Pb is typically about 10% too narrow.", "With spin–orbit coupling a gap in r²SCAN+rVV10 is usually too narrow, so it needn't be nearer the real one than the gap without."], "structure": {"cell": {"a": 4.466, "b": 6.347, "c": 22.547}, "sites": [["Rb", "2a", 0, 0, 0], ["K", "4i", 0, 0, 0.2009], ["Tl", "4i", 0, 0, 0.3978], ["Cl", "2d", 0.5, 0, 0.5], ["Cl", "4j", 0.5, 0, 0.1051], ["Cl", "4j", 0.5, 0, 0.297]], "relaxed_in": "r²SCAN+rVV10", "starting_structure": "a calculated one, made by putting other elements into a structure from the Materials Project or the Crystallography Open Database and relaxing it with the learned potential PET-OMat"}, "values": {"mean_charges_e": {"Rb": 0.85, "K": 0.85, "Tl": 0.71, "Cl": -0.8}, "mean_basin_volumes_Å3": {"Rb": 27.9, "K": 21.4, "Tl": 32.8, "Cl": 36.6}}, "ground_state": {"method": "r²SCAN+rVV10", "program": "our DFT code", "energy_above_hull_meV_per_atom": 16, "magnetic_order": "none"}, "run_times": {"this_property": ["Our DFT code, r²SCAN+rVV10 single point with Bader charges (10 atoms, 120 k-points): 35 s on 4 vCPUs (Intel Xeon)."]}}